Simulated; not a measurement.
{"property": "how strain changes a hop's barrier", "host": "diamond", "formula": "C", "defect": "an interstitial Ag", "symbol": "Ag_i", "method": "Plane-wave PAW DFT, in a supercell of 256 sites with one k-point away from Γ, Gaussian smearing of 0.01 eV and no symmetry, at 0 K and without vibrations, dispersion or spin–orbit coupling. The starts are the lowest form and the highest saddle of the lowest path for long-range travel that a search with elastic bands had found in r²SCAN, without strain and with an older build. r²SCAN relaxed the atoms to 0.005 eV/Å without strain, and to 0.01 at each strain of the series. The saddle, to twice those forces, came from a minimum-mode search that tested its curvature and order once but not its ends, and was mostly followed by relaxations across that mode and our own Newton steps along it. HSE06 and PBEsol each moved the atoms again, without strain. Each method has its own lattice and elastic constants, and its cutoff's middle is 450 eV in r²SCAN, 390 eV in HSE06 and 390 eV in PBEsol. Each relaxed cell was searched for lower electronic states, with an open shell's net spin held. A strained one starts from the unstrained structure and magnetic order, so another form may come lower under strain. Dipoles come from the stress less the perfect supercell's, averaged over the defect's own symmetry.", "known_error": "This kind missed its check against measurements. The main methods missed five measured migration volumes, all small, by 93% of their mean size on average. Only one was in a host with a gap, germanium, where r²SCAN has the right sign but over twice the size. No saddle's anisotropy was checked. A migration volume can depend on the supercell's size, mostly in oxides and Ge. In r²SCAN a larger supercell changed 13 of 77 migration volumes by over 10% and 0.5 Å³, with a median of 19% among those. Ten of them were among the 32 in oxides, and two among the five in Ge.", "definitions": "Strain and stress are positive in tension. The conventional cell's a lies along x and its b in the plane of x and y, and tensors are listed as xx, yy, zz, yz, xz and xy. The elastic dipole is minus the formation energy's slope in the strain, with the atoms' chemical potentials fixed. The relaxation volume is that energy's slope in the pressure, where 1 Å³ is 6.24 meV/GPa. It's the crystal's change of volume at a fixed number of sites. An atom's listed neighbours are only its nearest, and may leave out bonds that are over about a tenth longer. The barrier is the saddle's energy over the lowest form's, which needn't lie beside it, and leaves out the defect's formation. The migration dipole is the saddle's less the mean over the lowest form's orientations, and a positive migration volume means that pressure raises the barrier. Under biaxial strain the crystal is a film on the named plane with a free face, and under uniaxial stress a bar along the named direction with free sides, both by linear elasticity. Slopes are for the printed orientation under each equivalent plane or direction. The series takes at each sign the one that lowers the energy most, as if the defect could turn, and does so for the form and the saddle separately, so it gives the easiest copy of this hop, which needn't be enough for long-range travel. The barrier's slopes hold only while a strain splits the lowest form's orientations by less than kT.", "notes": ["In its lowest form the added Ag has taken a site of C, and the lattice nearby has made room for the C that it ousted.", "By the search, a change of spin on the way could lower the barrier.", "Another path's top lay within 0.15 eV of this saddle, and could come lower under strain.", "This charge needn't be the stable one at a given Fermi level."], "host_crystal": {"space_group": "Fd-3m", "a_b_c_Å": {"r²SCAN": [3.56, 3.56, 3.56], "HSE06": [3.545, 3.545, 3.545], "PBEsol": [3.554, 3.554, 3.554]}, "volume_per_atom_Å3": {"r²SCAN": 5.64, "HSE06": 5.57, "PBEsol": 5.61}, "bulk_modulus_GPa": {"r²SCAN": 451, "HSE06": 471, "PBEsol": 451}, "elastic_constants_in_r²SCAN_GPa": {"C11": 1113, "C12": 120, "C44": 588}, "band_gap_eV": {"r²SCAN": 4.36, "HSE06": 5.33, "PBEsol": 4.03}, "gap_under_pressure_meV_per_GPa": {"r²SCAN": 5.1, "HSE06": 5.3, "PBEsol": 5.0}}, "lowest_form": {"charge": 0, "net_spin_μB": 3, "structure_in_r²SCAN": {"point_group_within_0.04_Å": "m", "in_words": "One Ag has 5 C at 1.90 to 2.05 Å, and lies 0.25 Å from a site of C, which in the perfect crystal has 4 neighbours at a mean 1.54 Å. One C has 3 C at 1.32 to 1.45 Å, and lies 0.62 Å from a site of C, which in the perfect crystal has 4 neighbours at a mean 1.54 Å. One C lies between the sites, with 3 C at 1.32 to 1.36 Å. The host's other largest moves are C by 0.61 Å, C by 0.35 Å, C by 0.35 Å and C by 0.30 Å. The largest moments, in μB, are 0.48 on C, 0.37 on Ag, 0.29 on C and 0.29 on C.", "nearest_atoms_Å": ["Ag 1.04 -0.03 -1.04", "C -0.35 -0.60 0.35", "C -0.69 0.63 0.69", "C -1.60 1.05 1.60", "C 0.12 1.36 -0.12", "C 0.41 -1.16 1.46", "C -1.46 -1.16 -0.41", "C 0.14 -1.18 -2.30", "C 2.22 0.94 -2.22", "C 2.30 -1.18 -0.14"]}, "Bader_charges_and_volumes_in_r²SCAN": "Ag +0.61 e and 10.6 Å³; C -0.13 e and 5.3 Å³; C -0.05 e and 5.3 Å³", "elastic_dipole_eV": {"r²SCAN": [52.0, 96.9, 52.0, 11.2, 0.3, -11.2], "HSE06": [53.0, 96.8, 53.0, 11.3, -0.2, -11.3], "PBEsol": [51.0, 92.1, 51.0, 10.8, 0.0, -10.8]}, "relaxation_volume_Å3": {"r²SCAN": 23.8, "HSE06": 23.0, "PBEsol": 23.0}}, "saddle": {"charge": 0, "net_spin_μB": 3, "structure_in_r²SCAN": {"point_group_within_0.04_Å": "mm2", "in_words": "One Ag lies between the sites, with 3 C at 1.76 to 1.82 Å and 6 C at 2.11 to 2.17 Å. One C lies between the sites, with 2 C at 1.37 Å and 1 Ag at 1.76 Å. A site of C, which in the perfect crystal has 4 neighbours at a mean 1.54 Å, is empty, with 2 C at 1.73 Å and 2 C at 2.15 Å from its middle. The host's other largest moves are C by 0.61 Å and C by 0.61 Å. The largest moments, in μB, are 0.63 on C, 0.36 on C, 0.36 on C and 0.31 on Ag.", "nearest_atoms_Å": ["C 0.00 0.00 -0.84", "Ag 0.00 0.00 0.92", "C 0.94 -0.94 -1.20", "C -0.94 0.94 -1.20", "C 1.28 1.28 1.07", "C -1.28 -1.28 1.07", "C -0.06 -1.92 1.78", "C 0.06 1.92 1.78", "C 1.92 0.06 1.78", "C -1.92 -0.06 1.78", "C 0.91 -0.91 2.67", "C -0.91 0.91 2.67"]}, "Bader_charges_and_volumes_in_r²SCAN": "Ag +0.63 e and 9.4 Å³; C -0.33 e and 6.1 Å³", "elastic_dipole_eV": {"r²SCAN": [61.2, 61.2, 82.9, 0.0, 0.0, 21.3], "HSE06": [61.5, 61.5, 83.1, 0.0, 0.0, 21.0], "PBEsol": [58.9, 58.9, 79.8, 0.0, 0.0, 19.8]}, "relaxation_volume_Å3": {"r²SCAN": 24.3, "HSE06": 23.4, "PBEsol": 23.4}}, "hop": {"largest_moves_between_its_ends": "Ag by (0.2, -0.9, 0.0) Å", "migration_dipole_eV": {"r²SCAN": [-5.8, -5.8, 16.0, 0.0, 0.0, 21.3], "HSE06": [-6.1, -6.1, 15.5, 0.0, 0.0, 21.0], "PBEsol": [-5.8, -5.8, 15.2, 0.0, 0.0, 19.8]}, "migration_volume_Å3": {"r²SCAN": 0.5, "HSE06": 0.4, "PBEsol": 0.4}, "slopes_of_the_barrier": {"meV_per_%_of_biaxial_strain": {"(0 0 1)": {"r²SCAN": 149, "HSE06": 160, "PBEsol": 156}, "(0 1 0), (1 0 0)": {"r²SCAN": -114, "HSE06": -109, "PBEsol": -109}}, "meV_per_%_of_strain_under_uniaxial_stress": {"[1 1 0]": {"r²SCAN": -142, "HSE06": -133, "PBEsol": -123}, "[1 -1 0]": {"r²SCAN": 289, "HSE06": 291, "PBEsol": 277}, "[1 0 -1], [0 1 1], [1 0 1], [0 1 -1]": {"r²SCAN": -56, "HSE06": -54, "PBEsol": -54}}}, "classical_rates_with_an_assumed_prefactor_of_1e13_per_s": {"at_400_°C": {"log10_of_hops_per_s": {"r²SCAN": -33.4, "HSE06": -32.6, "PBEsol": -31.2}, "factor_at_1_GPa_of_pressure": {"r²SCAN": 0.95, "HSE06": 0.96, "PBEsol": 0.96}, "range_of_the_methods_in_decades": 2.2}, "at_1000_°C": {"log10_of_hops_per_s": {"r²SCAN": -11.5, "HSE06": -11.1, "PBEsol": -10.4}, "factor_at_1_GPa_of_pressure": {"r²SCAN": 0.97, "HSE06": 0.98, "PBEsol": 0.98}, "range_of_the_methods_in_decades": 1.2}}}, "agreement_of_the_methods": "Each of the defect's volumes and slopes has 3 methods. Of the 8 that aren't close to zero, they agree on every sign, and their range is a median 5% of the largest size.", "series_in_r²SCAN": {"hydrostatic_pressure": {"volume_change_%": [-1.5, 0.0, 1.5], "pressure_GPa": [6.97, 0.0, -6.56], "lowest_form": {"change_in_formation_energy_meV": [1017, 0, -990], "mean_distance_from_Ag_to_its_5_nearest_C_Å": [1.938, 1.947, 1.956]}, "saddle": {"change_in_formation_energy_meV": [1039, 0, -1013], "mean_distance_from_Ag_to_its_3_nearest_C_Å": [1.793, 1.8, 1.807]}, "barrier_eV": [6.219, 6.197, 6.175]}, "biaxial_strain_on_(0 0 1)_unless_another_is_named": {"strain_%": [-2.0, -1.0, 0.0, 1.0, 2.0], "stress_GPa": [-26.07, -12.54, 0.0, 11.62, 22.38], "volume_change_per_unit_strain": 1.78, "lowest_form": {"plane": ["(0 1 0)", "(0 1 0)", null, "(0 0 1)", "(0 0 1)"], "change_in_formation_energy_meV": [1685, 837, 0, -1365, -2708], "mean_distance_from_Ag_to_its_5_nearest_C_Å": [1.925, 1.936, 1.947, 1.957, 1.967]}, "saddle": {"plane": ["(0 0 1)", "(0 0 1)", null, "(0 1 0)", "(0 1 0)"], "change_in_formation_energy_meV": [2124, 1053, 0, -1301, -2588], "mean_distance_from_Ag_to_its_3_nearest_C_Å": [1.782, 1.791, 1.8, 1.807, 1.814]}, "barrier_eV": [6.635, 6.414, 6.197, 6.261, 6.317]}, "uniaxial_stress_along_[1 1 0]_unless_another_is_named": {"strain_%": [-1.0, 0.0, 1.0], "stress_GPa": [-12.3, 0.0, 11.54], "volume_change_per_unit_strain": 0.88, "lowest_form": {"direction": ["[1 0 -1]", null, "[1 -1 0]"], "change_in_formation_energy_meV": [407, 0, -789], "mean_distance_from_Ag_to_its_5_nearest_C_Å": [1.94, 1.947, 1.952]}, "saddle": {"direction": ["[1 -1 0]", null, "[1 1 0]"], "change_in_formation_energy_meV": [298, 0, -730], "mean_distance_from_Ag_to_its_3_nearest_C_Å": [1.799, 1.8, 1.809]}, "barrier_eV": [6.088, 6.197, 6.256]}}, "run_times": ["r²SCAN relaxation and search for lower states of the perfect supercell, in the DFT code (256 atoms): 114 s on 8 vCPUs (AMD EPYC).", "r²SCAN relaxation and search for lower states, in the DFT code (257 atoms): 448 s on 8 vCPUs (AMD EPYC).", "r²SCAN relaxations and searches for lower states under strain of the perfect supercell, in the DFT code, 6 runs (256 atoms): 117 to 241 s each on 8 vCPUs (AMD EPYC).", "r²SCAN relaxations and searches for lower states under strain, in the DFT code (257 atoms): 1,281 s on 8 vCPUs (AMD EPYC).", "r²SCAN saddle search and search for lower states, in the DFT code (257 atoms): 1,376 s on 8 vCPUs (AMD EPYC).", "r²SCAN saddle searches and searches for lower states under strain, in the DFT code (257 atoms): 1,250 s on 8 vCPUs (AMD EPYC 9755).", "HSE06 relaxation and search for lower states of the perfect supercell, in the DFT code (256 atoms): 571 s on 8 vCPUs (AMD EPYC).", "HSE06 relaxation and search for lower states, in the DFT code (257 atoms): 37 s on one H100.", "HSE06 saddle search and search for lower states, in the DFT code (257 atoms): 30 s on one H100.", "PBEsol relaxation and search for lower states of the perfect supercell, in the DFT code (256 atoms): 39 s on 8 vCPUs (AMD EPYC).", "PBEsol relaxation and search for lower states, in the DFT code (257 atoms): 199 s on 8 vCPUs (AMD EPYC 9755).", "PBEsol saddle search and search for lower states, in the DFT code (257 atoms): 352 s on 8 vCPUs (Intel Xeon)."]}